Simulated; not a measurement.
{"film": "amorphous In–Ga–Mg oxide (In:Ga:Mg = 1:1:1)", "defect": "one added H", "series": "Added H atoms in amorphous In–Ga–Mg oxide (In:Ga:Mg = 1:1:1), from site to site", "method": "Plane-wave PAW DFT in our DFT code, at the one k-point (¼, ¼, ¼) and at the film's own fixed lattice. r²SCAN found the structures, with the middle of a smooth cutoff at 330 eV in the searches and then at 540 eV. HSE06, DD-PBE0 and HISS are single points at those structures, at 510 eV. DD-PBE0 has 1/ε∞ = 0.3 of exact exchange, by the film's calculated ε∞, and HISS is a double range-separated hybrid. An even number of electrons was relaxed without spin, and then tested for a lower magnetic state in r²SCAN, but in the hybrids only at saddles with a narrow gap. \"HSE06, relaxed\" is no single point, but has each structure converged again in HSE06. At each charge DFT relaxed starting structures about the site, and for a full shell that stayed there a learned potential proposed more. The lowest form at the site was taken, which needn't be the lowest in the cell. Where hops were searched, it then settled, step by step, into any lower minimum that it reaches with its electrons kept, either over less than 0.2 eV or, if that minimum is no hop away, by a way no higher than its lowest hop. Values are for the settled form unless they say otherwise. H was searched throughout one sphere, of radius 3.5 Å about an O, so its forms lie at different places. At +1 it's a hydroxyl. At −1 it was searched as H⁻ on metal, and separately as a hydroxyl beside two electrons that metals trap within 4.2 Å of the H, and a level takes the lower of those in each method unless it says otherwise. That second search mostly began by drawing two metals together as the O between them made way, or by making room for a lone pair on any Sn, Sb or Ge. It had no learned potential, hops or settling, so how fast its form arises is unknown, and charge 0 wasn't started from it. A formation energy has the Fermi level at the conduction edge, counts O from ½O₂ and H from ½H₂ at rest, and has Kumagai and Oba's correction for a charge's images. A level (q/q′) is the Fermi level at which those charges tie. Levels are counted from the same method's conduction edge in the perfect cell, with its atoms at rest, so a negative one is in the gap and a positive one in the band. That edge is at Γ, from a 2×2×2 mesh. Electrons that spread over more than a quarter of the atoms are the band's, and give no value. Atoms' shares and charges, lengths and harmonic wavenumbers are r²SCAN's. A free energy adds the ideal gas and three modes for each atom that comes or goes, and no other change in the film's vibrations or edges. To see whether the glass itself had relaxed, each full shell's form was undone, with any missing O put back in the best of up to 25 holes. A form one hop away wasn't, and may include such a gain. It's the end of one of the lowest few hops, and others may end lower. A metal counts as bonded to O and to H within 2.65 and 2.45 Å for In, 2.35 and 2.2 Å for Ga and 2.65 and 2.45 Å for Mg. A bond to O is broken or made if it passes that by 0.15 Å on both sides. Coordinates are in Å from the O, the vacant site, the H or the middle of two H.", "film's_making": "The film is modelled by 6 cubic and periodic cells of 154 atoms, with no surface and no hydrogen of their own. They're fully oxidised (In at +3, Ga at +3, Mg at +2), so no cation dopes them, and they have no carriers. A learned potential cooled each from a melt, at 30 K/ps from 1,900 to 700 K, at no pressure. Its cations began mixed at random, and cells so small can't show whether they would separate. r²SCAN relaxed the cells to zero pressure, though a cube keeps a shear stress, mostly of 1 to 2 GPa, and aged them: it put a vacancy (neutral, and +2) or a proton at each O, or a hydride beside each metal atom, relaxed, undid that and relaxed again, and kept forms that were over 0.04 eV lower with no O–O or metal–metal bond. A wider search can still find lower ones. A sputtered or ALD film isn't made so, and its structure may differ.", "known_errors": "A random sample of defects was repeated, across some tens of amorphous oxides of In or Sn with various other cations. At the same structures, 34 r²SCAN levels differed in VASP by 0.03 eV, and 70 formation energies by 0.05 (root mean squares; 2 and 4% of the gap). From each method's conduction edge, 136 levels lay on average 0.53 eV higher in r²SCAN than in the RPA with G₀W₀'s edge, and 0.38 higher in HSE06 (20 and 14% of G₀W₀'s gap). DD-PBE0's and HISS's differed from the RPA's by 2 and 4% of it (root mean squares), though their gaps are 19 and 23% wider. None of those was a one-electron level, or that of a hydroxyl's own search. At 16 sites in ten oxides with other cations than In, Ga and Zn, about 50% more starts were added to r²SCAN's search for a hydroxyl at −1. Fourteen kept their energy within 0.05 eV. One came out 0.09 eV higher, and one 0.74 lower, which lowers its level by about a third of r²SCAN's gap. The following tests are of the same methods in amorphous In–Ga–Zn oxides. At 34 sites r²SCAN's search was repeated with twice the effort and another seed. Of their 60 forms, 49 kept their energy within 0.05 eV. Seven came out lower, by up to 0.4 eV (about 30% of r²SCAN's gap), and four higher, by up to 0.75. Forms in five compositions were relaxed again in cells eight times as large, in r²SCAN at the lower cutoff and with no new search. Some bare vacancies then gave their electrons to the band, and fell by 0.4 to 1.5 eV (30% of r²SCAN's gap or more), so the small cell can hold forms that a film wouldn't. They were all three neutral ones whose filled level lay within 0.3 eV of the conduction edge, three of 13 from there to 0.7, and seven of nine at +1 within 0.6, but none of 13 deeper forms. With electrons kept at the defect, 39 levels moved by 0.05 eV (root mean square; 4% of that gap), and 81 formation energies by 0.06, but 20 others, in which more than five atoms move over 0.5 Å, by 0.18 (15%). Those tests were made before the hydroxyl was searched at −1. With about twice the starts its energy stayed within 0.05 eV at 17 of 24 sites, fell at six, by up to 0.3 eV (about 25% of r²SCAN's gap), and rose at one, by 0.4. A site then also starts from the whole cell's other minima, which lowered about one in eight, by a median of 0.3 eV and up to 1.2. Others may be missed by as much. In cells eight times as large, 20 forms with two electrons trapped beside one H were relaxed again too. Five of the nine whose filled level lay over r²SCAN's conduction edge or within 0.3 eV of it gave them to the band, but none of 11 deeper ones. With their electrons kept, their levels moved by 0.05 eV (root mean square; 3% of r²SCAN's gap). With the hydroxyl, 13 r²SCAN levels differed in VASP by 0.02 eV (2% of the gap), and 11 lay on average 0.57 eV over the RPA's, HSE06's 0.36 over, DD-PBE0's 0.04 under and HISS's 0.06 over (19, 12, 1 and 2% of G₀W₀'s gap). The correction for images puts its whole charge at the H, which by a model of two point charges lowers its level by about 0.02 eV.", "lab_check": "Nothing that this method gives for defects in this film has been checked against measurements. Against six measured amorphous oxides with Sn or Mg, HSE06's gaps were on average 31% too narrow, and HISS's and DD-PBE0's 12 and 15% off (root mean squares). What follows is of the same method in oxides of In, Ga and Zn alone. We found no measured thermodynamic level or formation energy of this defect in an amorphous film, so those and their trends with composition are unchecked. r²SCAN and HSE06 make H a shallow donor in crystalline ZnO, In₂O₃ and β-Ga₂O₃, as H or muonium is observed to be, while DD-PBE0 and HISS put its (+1/−1) level 0.3 eV under β-Ga₂O₃'s conduction edge. In dense amorphous InGaZnO₄ each method makes the lowest H⁺ stabler than the lowest H⁻ up to the conduction edge, in all eight cells, and in HSE06 no neutral atom was stable at any of 58 sites, as measured carriers and muons imply. A hydroxyl beside two trapped electrons, which was searched after that check, is stabler than the cell's lowest H⁺ at the edge in one of them in DD-PBE0 and HISS, and in none in r²SCAN or HSE06. With no bar set, H⁻'s filled level there (at the 50 or so sites where it stood out from the valence band) was on average 27% shallower in HSE06 than a measured state that grows with H but may be OH's, and 3 to 6% deeper in HISS and DD-PBE0. Five of hydrogen's harmonic wavenumbers in crystalline ZnO and In₂O₃ were 5.3% from measured ones in r²SCAN (root mean square, with the stretches' anharmonicity taken out), which just misses our bar of 5%. HSE06's gap of amorphous InGaZnO₄ is 21% under measured ones, and DD-PBE0's and HISS's are 8 to 9% over.", "cell": {"atoms": "In22 Ga22 Mg22 O88", "side_Å": 12.36, "film's_density_g/cm³": 5.2}, "site": "cell 3, site 128, an O that was chosen at random, apart from its cell's others", "cell's_gap_eV": {"r²SCAN": 1.84, "HSE06": 2.85, "DD-PBE0": 4.04, "HISS": 3.78, "HSE06, relaxed": 2.89}, "calculated_static_permittivity_in_the_correction": 12.0, "charges": [{"charge": "+1", "starting_structures": "56, of which 14 went to another place or bonding", "hydrogen_is": "a hydroxyl", "hydrogen": [{"nearest_O_Å": 0.98, "next_O_Å": 1.91, "between_those_O_Å": 2.86, "nearest_O's_metals": "Mg at 2.03 Å (5 O), In at 2.17 Å (6 O), In at 2.19 Å (6 O)", "Bader_charge_e": 0.61}], "from_the_chosen_site_Å": 3.2, "film's_change": {"furthest_move": "In by 0.55 Å", "move_over_0.5_Å": "1 In and 2 O", "bonds_broken": "3 In–O", "bonds_made": "2 In–O"}, "atoms_within_3.5_Å_xyz": "H 0.00 0.00 0.00; O 0.64 -0.22 0.71; O -1.60 0.16 -1.04; O 0.35 -1.49 -1.74; In 0.99 -2.31 0.17; Mg -0.23 -0.58 2.50; O 0.86 2.37 -0.70; In 2.21 1.28 0.69; Ga -2.42 1.00 0.40; In -0.44 1.28 -2.37; O -2.22 -0.21 1.78; In -1.79 -1.92 -1.63; O -1.14 -3.05 0.02; O 1.00 2.30 2.08; O -1.74 2.77 0.43; O 0.46 -2.46 2.24", "H's_wavenumbers_cm⁻¹": [3434, 970, 898], "formation_energy_eV": {"r²SCAN": -0.45, "HSE06": -0.2, "DD-PBE0": 0.31, "HISS": 0.22, "HSE06, relaxed": -0.16}, "of_which_the_images'_correction_in_r²SCAN_eV": 0.12, "to_add_for_a_free_energy_eV": {"for its H, against 0.05 bar of H₂": {"100 °C": 0.45}}}, {"charge": "0", "searched_without": "any start from the hydroxyl beside trapped electrons, which with one electron may be a form too, and the lowest", "starting_structures": "2, of which 2 gave electrons to the conduction band", "no_form": "r²SCAN found none here, and the hybrids weren't tried."}, {"charge": "−1", "searched_as": "H⁻ on metal", "starting_structures": "45, of which 10 went to another place or bonding and 8 gave electrons to the conduction band", "hydrogen_is": "H on metal", "hydrogen": [{"nearest_O_Å": 2.565, "its_metals": "In at 1.85 Å (5 O), Mg at 2.02 Å (5 O)", "Bader_charge_e": -0.54}], "from_the_chosen_site_Å": 2.86, "film's_change": {"furthest_move": "In by 0.84 Å", "move_over_0.5_Å": "1 In, 1 O and 1 Ga", "bonds_broken": "2 In–O and 1 Ga–O", "bonds_made": "4 In–O and 1 Ga–O"}, "atoms_within_3.5_Å_xyz": "H 0.00 0.00 0.00; In 1.27 -0.59 -1.20; Mg -0.46 -0.12 1.96; O -0.42 -2.08 -1.44; Ga 1.05 2.31 0.56; O 1.60 1.72 -1.13; O 1.29 1.16 1.97; O -0.62 2.70 -0.09; O -1.05 -2.06 1.65; O -1.60 0.58 -2.34; O 2.26 -1.80 0.27; Ga -1.98 -1.18 -1.83; O -2.40 0.94 1.71; In -0.40 2.50 -2.09", "H's_wavenumbers_cm⁻¹": [1455, 847, 744], "highest_filled_Kohn–Sham_level_with_over_8%_on_H,_where_near_or_over_the_valence_edge_eV": {"r²SCAN": -1.67, "HSE06": -2.5, "DD-PBE0": -3.62, "HISS": -3.27, "HSE06, relaxed": -2.6}, "formation_energy_eV": {"r²SCAN": 0.78, "HSE06": 0.72, "DD-PBE0": 0.24, "HISS": 0.46, "HSE06, relaxed": 0.68}, "of_which_the_images'_correction_in_r²SCAN_eV": 0.1, "to_add_for_a_free_energy_eV": {"for its H, against 0.05 bar of H₂": {"100 °C": 0.3}}}, {"charge": "−1", "searched_as": "a hydroxyl beside two trapped electrons", "starting_structures": "81, of which 22 gave electrons to the conduction band, 15 went to another place or bonding and 10 trapped their charge elsewhere in the film", "hydrogen_is": "a hydroxyl", "hydrogen": [{"nearest_O_Å": 0.971, "next_O_Å": 1.94, "between_those_O_Å": 2.62, "nearest_O's_metals": "Mg at 2.11 Å (5 O), In at 2.18 Å (5 O), Ga at 2.27 Å (4 O)", "Bader_charge_e": 0.56}], "trapped_electrons": {"of_the_highest_filled_level": "In with 4 O has 23% (and gains 0.76 e), Ga with 4 O has 14% (and gains 0.39 e)", "closest_of_those_metals": "In–Ga at 2.69 Å, against 3.30 in the perfect film"}, "from_the_chosen_site_Å": 2.46, "film's_change": {"furthest_move": "O by 1.82 Å", "move_over_0.5_Å": "1 O and 1 In", "bonds_broken": "2 In–O", "bonds_made": "1 In–O and 1 Mg–O"}, "atoms_within_3.5_Å_xyz": "H 0.00 0.00 0.00; O -0.09 0.90 -0.36; O -0.91 -0.67 1.57; Mg -0.39 1.36 1.67; O 2.43 -0.29 0.15; Ga -1.71 0.22 -1.80; In 1.82 1.00 -1.41; In -0.37 -2.10 -2.01; Mg -2.54 -1.37 0.78; In 0.10 -2.97 1.16; O -3.18 0.01 -0.52; Mg 2.29 -0.83 2.25; O -1.43 1.97 -2.39; O 1.36 2.53 1.87; O -1.71 -3.00 0.03", "H's_wavenumbers_cm⁻¹": [3615, 932, 828], "trapped_electrons'_Kohn–Sham_level_eV": {"r²SCAN": -0.93, "HSE06": -1.54, "DD-PBE0": -2.57, "HISS": -2.08, "HSE06, relaxed": -1.6}, "formation_energy_eV": {"r²SCAN": 0.89, "HSE06": 0.67, "DD-PBE0": 0.23, "HISS": 0.5, "HSE06, relaxed": 0.63}, "of_which_the_images'_correction_in_r²SCAN_eV": 0.1, "to_add_for_a_free_energy_eV": {"for its H, against 0.05 bar of H₂": {"100 °C": 0.45}}, "relaxed_at_+1,_in_r²SCAN_at_the_lower_cutoff": {"over_the_form_given_at_+1_eV": 0.42, "film's_furthest_atom_from_its_first_place_Å": 0.55}}], "level_(+1/−1)_from_the_conduction_edge_eV": {"r²SCAN": 0.61, "HSE06": 0.44, "DD-PBE0": -0.04, "HISS": 0.12, "HSE06, relaxed": 0.4}, "that_level_with_each_form_at_−1_eV": {"searched as H⁻ on metal": {"r²SCAN": 0.61, "HSE06": 0.46, "DD-PBE0": -0.04, "HISS": 0.12, "HSE06, relaxed": 0.42}, "searched as a hydroxyl beside two trapped electrons": {"r²SCAN": 0.67, "HSE06": 0.44, "DD-PBE0": -0.04, "HISS": 0.14, "HSE06, relaxed": 0.4}}, "stable_charge_at_the_conduction_edge,_before_any_hop": {"r²SCAN": "+1", "HSE06": "+1", "DD-PBE0": "−1", "HISS": "+1", "HSE06, relaxed": "+1"}, "those_methods_agree_on_it": false, "notes": ["In the second form at −1, the film doesn't go back once the defect is undone, but in r²SCAN stays 0.70 eV over where it began."], "note_on_the_runs": "A run of rough relaxations has up to four, with the time of all and the steps of the longest.", "run_times": ["rough r²SCAN relaxations of a search, in our DFT code, 56 runs (154 to 155 atoms): 64 to 1,709 s each on 4 vCPUs (AMD EPYC, AMD EPYC 9755, Intel Xeon).", "relaxations with a learned potential, and not DFT, 2 runs (155 atoms): 7 to 8 s each on one shared H100.", "r²SCAN relaxation and single point, in our DFT code, 6 runs (154 to 155 atoms): 156 to 308 s each on 8 vCPUs (AMD EPYC, AMD EPYC 9755, Intel Xeon).", "single points in HSE06, DD-PBE0, HISS, with the search for lower states, in our DFT code, 4 runs (154 to 155 atoms): 36 to 51 s each on one H100.", "HSE06 relaxation and single point, in our DFT code, 4 runs (154 to 155 atoms): 22 to 30 s each on one H100.", "r²SCAN force constants by finite differences, in our DFT code, 3 runs (155 atoms): 174 to 351 s each on 8 vCPUs (AMD EPYC, AMD EPYC 9755).", "the molecule H₂ in each method, in our DFT code (2 atoms): 104 s on 8 vCPUs (AMD EPYC).", "single points in r²SCAN, HSE06, DD-PBE0, HISS, with the search for lower states, in our DFT code (154 atoms): 2,891 s on 32 vCPUs (Intel Xeon).", "single points in HSE06, with the search for lower states, in our DFT code (154 atoms): 749 s on 32 vCPUs (AMD EPYC)."]}